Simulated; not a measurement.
{"formula": "CdF2", "space_group": "Fm-3m", "property": "relaxed structure and ground state", "method": {"name": "SCAN", "program": "VASP 6.6.1", "in_general": "The crystal is relaxed with density functional theory in VASP, a plane-wave PAW code, using SCAN, a meta-GGA functional, with spin. DFT starts from a learned potential's guess (PET-MAD or PET-OMat) where that lies near the starting structure, and from the starting structure too where the guess goes far. A few collinear magnetic orders are tried wherever a moment survives, and the relaxation keeps the starting symmetry unless such an order lowers it. All this is at 0 K, for perfectly ordered crystals, without zero-point energy, spin–orbit coupling, a Hubbard U or long-range dispersion forces. VASP gives the energies, forces and stresses, and our own optimiser moves the atoms and the cell, with the stress corrected for the finite cutoff."}, "values": {"volume_Å3_per_atom": 12.99, "density_g_per_cm3": 6.41, "formation_energy_eV_per_atom": -2.476, "band_gap_eV": 3.66, "least_direct_gap_eV": 4.13, "magnetic_order": "none"}, "structure": {"cell": {"a": 5.382}, "sites": [["Cd", "4a", 0, 0, 0], ["F", "8c", 0.25, 0.25, 0.25]], "relaxed_in": "SCAN", "starting_structure": "a measured one from the Crystallography Open Database", "before_relaxation": {"space_group": "Fm-3m", "cell": {"a": 5.388}, "sites": [["Cd", "4a", 0, 0, 0], ["F", "8c", 0.25, 0.25, 0.25]]}}, "measured": ["Measured at an unlisted temperature: a = 5.388 Å (Wyckoff, Crystal Structures, volume 1, 1963; COD 9009006). The relaxed volume is 0.3% smaller."], "notes_on_the_results": {"notes": ["Relaxed CdF₂: space group Fm-3m, 3 atoms in the primitive cell, 12.99 Å³ per atom, 6.41 g/cm³", "Neighbours: Cd has 8 F at 2.33 Å [CdF₈ cube]. F has 4 Cd at 2.33 Å. The shortest Cd–Cd distance is 3.81 Å.", "Formation energy: −2.476 eV per atom, from hcp Cd (space group P6_3/mmc) and F₂ molecules.", "Magnetism: no moments survive from a start with parallel spins.", "Band gap (SCAN): 3.66 eV, indirect, from W to Γ. The least direct gap is 4.13 eV, at Γ."]}, "run_times": {"this_calculation": ["VASP, SCAN single point, 2 runs (3 atoms): 26 s (5×5×5 k-mesh, spin-polarised, light settings) and 35 s (8×8×8 k-mesh) on 4 vCPUs (AMD EPYC).", "The learned potential PET-OMat, finite-difference Hessian to precondition DFT's relaxation (3 atoms): 10 s on 4 vCPUs (AMD EPYC).", "VASP, SCAN relaxation (3 atoms, 5×5×5 k-mesh, 3 steps): 53 s on 4 vCPUs (AMD EPYC).", "VASP, SCAN single point with band energies (3 atoms, 6×6×6 k-mesh, bands at 83 k-points): 83 s on 4 vCPUs (AMD EPYC).", "Together these used 14 vCPU-minutes."]}}